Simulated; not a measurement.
{"formula": "CrPa8S17", "space_group": "C2/m", "property": "relaxed structure and formation energy", "method": {"name": "r²SCAN", "program": "dft", "known_error": "On compounds of Pa to Cm in our tests, with or without rVV10, it missed over 50 measured formation enthalpies by 0.07 to 0.08 eV per atom and 147 volumes by 2.2% on average. Its competing phases and elements may have used any of our builds. Put on one zero, their energies agreed within 0.13 meV per atom in nine of ten, but about one magnetic run in fifty ended in another state."}, "notes": ["A learned potential took the relaxation's first steps, and DFT finished it. No distortion of lower symmetry was looked for, except any that an order of spins or orbitals brings, so the crystal may be unstable against one.", "The values with spin–orbit coupling rest on a further run, with no atom moved and the spins started along c. All the others leave it out. With Pa to Cm we haven't tested the coupling's effect on the formation energy against measurement, and it can differ much between functionals and between programs.", "The hull is built from a list of measured and predicted phases of these elements, in the same method. Most of those were relaxed by a learned potential and then loosely by DFT, which in a few left the potential's cell as it was.", "In our tests the cohesive energies of 22 transition metals missed by 0.4 eV per atom on average, and a compound carries its elements' errors in proportion.", "In our tests the cohesive energies of Th to Cm missed by up to 1 eV per atom.", "The states at the Fermi level are averaged over about 0.1 eV.", "A label such as Pa1 counts that element's sites, in the structure's order.", "Our list of phases has no other structure of this formula, so none was compared.", "Few compounds of Pa have been made, so a missing competing phase is likelier than usual.", "A partly filled 5f shell has several states in r²SCAN, and a calculation can end in one that is up to 0.1 eV per atom above the lowest, with another gap and another ranking of the magnetic orders.", "The moments on protactinium are the spins alone, without the orbital moment, which opposes the spin and is usually as large or larger. The real moments on protactinium, and their order, may be quite different, or they may vanish.", "Protactinium has no stable isotope, so this crystal is radioactive.", "r²SCAN puts the filled 5f levels of protactinium too high and the empty ones too low, which can close a gap, and then makes its magnetic order unreliable.", "Without a U, r²SCAN can turn an insulating sulfide or selenide with moments into a metal, as r²SCAN did GaV₄S₈ in our tests, though most such metals had no gap in HSE06 either.", "r²SCAN can give a metal moments that are too large, or that the real one lacks, and can choose the wrong order."], "caution": "Some of these results are doubtful; see the notes after them.", "values": {"formation_energy_eV_per_atom": -1.862, "energy_above_hull_meV_per_atom": 0, "cohesive_energy_eV_per_atom": 5.89, "band_gap_eV": 0.0, "states_at_fermi_level_per_eV_per_atom": 0.47, "unenhanced_sommerfeld_coefficient_mJ_per_K2_per_mol_of_atoms": 1.1, "density_g_per_cm3": 7.01, "volume_Å3_per_atom": 22.29, "magnetic_order": "ferromagnetic", "kind_of_order_is_decided_in_this_method": true, "net_moment_μB_per_formula_unit": 12.0, "formation_energy_with_spin_orbit_eV_per_atom": -1.866, "band_gap_with_spin_orbit_eV": 0.0, "states_at_fermi_level_with_spin_orbit_per_eV_per_atom": 0.7, "dimensions_of_bonding": 3, "is_polar": false, "nearest_neighbours_Å": {"Cr–S": 2.35, "Pa–S": 2.73}, "neighbours": {"Cr": "6 S (2 at 2.35 and 4 at 2.46 Å) [CrS₆ octahedron, angles 82 to 98°]", "Pa1": "8 S at 2.75 to 2.84 Å [PaS₈ triangular dodecahedron]", "Pa2 and Pa3": "8 S at 2.73 to 2.97 Å", "S1": "6 Pa (2 at 2.84 and 4 at 2.95 Å)", "S2 and S7": "1 Cr at 2.35 to 2.46 Å and 3 Pa at 2.73 to 2.92 Å", "S3, S4 and S6": "4 Pa at 2.75 to 2.87 Å", "S5": "4 Pa (2 at 2.88, 1 at 2.95 and 1 at 2.97 Å)"}, "shortest_distances_of_other_pairs_Å": {"Cr–Pa": 3.96}, "lowest_mixture_of_other_formulas": [{"formula": "PaS2", "space_group": "P-62m", "share_of_atoms": 0.923, "formation_energy_eV_per_atom": -1.915, "structure_is_by_analogy": true}, {"formula": "Cr5S6", "space_group": "P-31c", "share_of_atoms": 0.07, "formation_energy_eV_per_atom": -0.976, "structure_is_from": "the Materials Project"}, {"formula": "Cr", "share_of_atoms": 0.006}], "energy_above_that_mixture_meV_per_atom": -25}, "structure": {"cell": {"a": 13.341, "b": 8.471, "c": 10.463, "beta": 101.43}, "sites": [["Cr", "2a", 0, 0, 0], ["Pa", "4i", 0.2036, 0, 0.4578], ["Pa", "4i", 0.3173, 0, 0.9824], ["Pa", "8j", 0.0625, 0.2432, 0.7025], ["S", "2c", 0, 0, 0.5], ["S", "4i", 0.0554, 0, 0.2275], ["S", "4i", 0.2148, 0, 0.7233], ["S", "4i", 0.2993, 0, 0.2447], ["S", "4i", 0.4829, 0, 0.8325], ["S", "8j", 0.127, 0.3049, 0.4639], ["S", "8j", 0.1326, 0.1898, 0.9701]], "relaxed_in": "r²SCAN", "before_relaxation": {"source": "a guess, made by putting other elements into another crystal's structure, and relaxing or resizing it with learned potentials", "space_group": "C2/m", "cell": {"a": 13.347, "b": 8.448, "c": 10.474, "beta": 101.55}, "sites": [["Cr", "2a", 0, 0, 0], ["Pa", "4i", 0.2038, 0, 0.4549], ["Pa", "4i", 0.3168, 0, 0.9794], ["Pa", "8j", 0.0584, 0.2453, 0.7037], ["S", "2c", 0, 0, 0.5], ["S", "4i", 0.057, 0, 0.2252], ["S", "4i", 0.2092, 0, 0.7214], ["S", "4i", 0.302, 0, 0.2434], ["S", "4i", 0.4783, 0, 0.8315], ["S", "8j", 0.1279, 0.3051, 0.4674], ["S", "8j", 0.1315, 0.1902, 0.9718]]}}, "notes_on_the_results": {"notes": ["Through its 6 S, Cr shares edges with 6 Pa, and corners with 6 Pa. Through its 8 S, Pa1 shares faces with 4 Pa, edges with 4 Pa, and corners with 1 Cr and 5 Pa. Through its 8 S, Pa2 shares faces with 2 Pa, edges with 1 Cr and 5 Pa, and corners with 2 Cr and 4 Pa. Through its 8 S, Pa3 shares faces with 5 Pa, edges with 1 Cr and 3 Pa, and corners with 3 Pa.", "The formation energy is relative to antiferromagnetic bcc Cr, tetragonal Pa and orthorhombic S₈.", "The relaxed crystal is itself among the listed phases, one built by analogy with a form of CrU₈S₁₇.", "Spin–orbit coupling's change in the states at the Fermi level is so large that it may come from a sharp peak in the density of states, and is then unreliable."]}, "run_times": {"relaxation_and_ground_state": ["The learned potential PET-OMat, first guess at the structure, which DFT may not use (26 atoms): 10 s on 4 vCPUs (AMD EPYC).", "r²SCAN single point, 22 runs: from 13 s (26 atoms, 84 k-points, light settings) to 19 min (104 atoms, 50 k-points, spin-polarised) on 16 vCPUs, summing to 61 min.", "r²SCAN relaxation, 4 runs (spin-polarised): from 1.9 min (52 atoms, 36 k-points, 5 steps) to 37 min (104 atoms, 20 k-points, 5 steps) on 16 vCPUs, summing to 47 min.", "r²SCAN single point with band energies, 3 runs (26 atoms, 180 k-points, spin-polarised): from 1.7 min (bands at 149 k-points) to 2.6 min (bands at 15 k-points) on 16 vCPUs, summing to 6.5 min.", "r²SCAN single point with density of states (26 atoms, 36 k-points, 288-point k-mesh for the density of states, spin-polarised): 90 s on 16 vCPUs (Intel Xeon).", "r²SCAN+SOC single point with density of states (26 atoms, 36 k-points, 288-point k-mesh for the density of states): 2.7 min on 16 vCPUs (Intel Xeon).", "Together these used 32 vCPU-hours."]}}